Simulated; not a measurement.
{"formula": "IrCuZn2", "space_group": "I4/mmm", "property": "Bader charges", "method": {"name": "r²SCAN, with Bader's analysis of the density", "program": "our DFT code", "known_error": "In our tests on over 100 crystals, our DFT code's and VASP's mean charges of an element differed by 0.01 e in the median, and by about 0.3 e at most, in perchlorates, where our DFT code's match a calculation with all the electrons."}, "notes": ["A Bader charge is not an oxidation state: in a salt it's usually smaller, and in an alloy it also counts how the atoms share the space.", "Our own script averages the atoms' charges, and gives any maximum of the density on a bond between two like atoms of a non-metal or metalloid to those atoms.", "Electrons between the atoms, as in an electride, count as an atom's unless the density has a maximum there.", "The values leave out spin–orbit coupling."], "values": {"mean_charges_e": {"Ir": -0.99, "Cu": 0.12, "Zn": 0.43}, "mean_basin_volumes_Å3": {"Ir": 19.3, "Cu": 11.4, "Zn": 10.8}}, "structure": {"cell": {"a": 3.884, "c": 6.941}, "sites": [["Ir", "2a", 0, 0, 0], ["Cu", "2b", 0, 0, 0.5], ["Zn", "4d", 0, 0.5, 0.25]], "relaxed_in": "r²SCAN", "starting_structure": "a calculated one from the Alexandria database"}, "ground_state": {"method": "r²SCAN", "program": "our DFT code", "energy_above_hull_meV_per_atom": 22, "magnetic_order": "none"}, "notes_on_the_results": {"notes": ["The remaining notes are on the crystal's structure and ground state.", "The crystal lies 22 meV per atom above another structure of this formula, one from Alexandria in space group P4/mmm."]}, "run_times": {"this_property": ["Our DFT code, r²SCAN single point with Bader charges (4 atoms, 4,000 k-points): 28 s on 4 vCPUs (Intel Xeon)."]}}